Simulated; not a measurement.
{"formula": "Ag2S", "space_group": "Cmcm", "property": "Bader charges", "method": {"name": "r²SCAN, with Bader's analysis of the density", "program": "our DFT code", "known_error": "In our tests on over 100 crystals, our DFT code's and VASP's mean charges of an element differed by 0.01 e in the median, and by about 0.3 e at most, in perchlorates, where our DFT code's match a calculation with all the electrons."}, "notes": ["A Bader charge is not an oxidation state: in a salt it's usually smaller, and in an alloy it also counts how the atoms share the space.", "Our own script averages the atoms' charges, and gives any maximum of the density on a bond between two like atoms of a non-metal or metalloid to those atoms.", "The remaining notes are on the crystal's structure and ground state.", "r²SCAN puts Cu's and Ag's filled d levels too high, so such a compound's gap is typically 0.6 to 1.1 eV too narrow, and can close."], "caution": "The crystal's structure or ground state is in some doubt; see the notes after the results.", "structure": {"cell": {"a": 4.761, "b": 6.962, "c": 7.379}, "sites": [["Ag", "4a", 0, 0, 0], ["Ag", "4c", 0, 0.3869, 0.25], ["S", "4c", 0, 0.775, 0.25]], "relaxed_in": "r²SCAN", "starting_structure": "a calculated one from the Materials Project"}, "values": {"mean_charges_e": {"Ag": 0.36, "S": -0.72}, "mean_basin_volumes_Å3": {"Ag": 20.0, "S": 21.1}}, "ground_state": {"method": "r²SCAN", "program": "our DFT code", "energy_above_hull_meV_per_atom": 0, "magnetic_order": "none"}, "notes_on_the_results": {"notes": ["The remaining notes are on the crystal's structure and ground state.", "The crystal's relaxation began in space group P2_1/c with 12 atoms in the primitive cell, and ended within 0.03 Å of the higher symmetry of space group Cmcm.", "Only estimates put some other structures of this formula higher, so one may still be lower. They rest partly on a stored DFT result in our DFT code's r²SCAN+rVV10, shifted by a fit to the scale of our DFT code's r²SCAN, and partly on a structure that a learned potential relaxed, and DFT didn't."]}, "run_times": {"this_property": ["Our DFT code, r²SCAN single point with Bader charges (6 atoms, 405 k-points): 11 s on 4 vCPUs (AMD EPYC)."]}}